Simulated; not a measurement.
{"formula": "Ba4SrAl5Sn", "space_group": "P-6m2", "property": "orbital make-up of the electronic states", "method": {"name": "r²SCAN, with Löwdin's projections of the states", "program": "our DFT code", "known_error": "In our tests on 61 crystals, our DFT code and VASP agreed within 0.05 eV on a centre and 1 point on a share nine times in ten, but another choice of orbitals often changes a share by 10 to 60% of itself, and typically moves a centre by 0.1 eV, or by 0.3 for an early metal's d and 0.7 for a metal's p."}, "notes": ["Our DFT code projects the states on free atoms' orbitals, made orthogonal by Löwdin's method, and our own script averages over energy, so counts and shares are approximate.", "A shell's centre is the mean energy of the middle 80% of its filled states, over all its element's atoms, and its marks are the means around their 10% and 90% points. Its count includes its share of the bonds, so a formally empty shell has one too.", "Energies are from the Fermi level, and states are counted down to −17 eV. A shell may have gaps between its marks, so its centre is a mean and needn't be a level. Weight in a distant band can pull a mark far out, and the centre too.", "Densities of states are of both spins, and are converged to about 5%, except beside narrow peaks and in dips. Those at the Fermi level are averaged over about 0.1 eV, so beside a steep edge they take in its tail.", "The rest of the states lies in shells that aren't named, such as most elements' outer s, or in no orbital, as between the atoms. Most metals' empty p shells aren't projected on, so their neighbours' counts and shares take in part of that weight.", "The empty d shells of Ba and Sr are projected on for the shares, and not for the counts.", "The d shells of Ba and Sr are wide enough to take in part of the neighbours' states, so their weight at the Fermi level can be too high.", "These states are calculated without spin–orbit coupling, which would split Ba 5p and Sn 5p."], "values": {"filled_shells": {"Ba 5p": {"electrons_per_atom": 6.0, "centre_eV": -14.11, "lower_mark_eV": -14.6, "upper_mark_eV": -13.5}, "Al 3p": {"electrons_per_atom": 2.6, "centre_eV": -2.15, "lower_mark_eV": -6.7, "upper_mark_eV": -0.4}, "Sn 5s": {"electrons_per_atom": 1.7, "centre_eV": -6.41, "lower_mark_eV": -6.5, "upper_mark_eV": -5.9}, "Sn 5p": {"electrons_per_atom": 4.3, "centre_eV": -0.98, "lower_mark_eV": -1.8, "upper_mark_eV": -0.4}}, "states_at_the_fermi_level_per_eV_per_atom": 0.24, "mean_states_per_eV_per_atom_in_ranges_from_the_fermi_level": {"−1.5 to 0 eV": 0.74, "−0.3 to 0 eV": 0.51, "0 to 0.3 eV": 0.23, "0 to 1.5 eV": 0.52}, "shares_at_the_fermi_level_percent": {"Al 3p": 42, "Ba 5d": 31, "Sn 5p": 11, "Sr 4d": 6, "the rest": 9}, "states_at_the_fermi_level_per_eV_per_atom_of_its_element": {"Ba 5d": 0.2, "Sr 4d": 0.16, "Al 3p": 0.22, "Sn 5s": 0.004, "Sn 5p": 0.3}}, "structure": {"cell": {"a": 6.004, "c": 11.145}, "sites": [["Ba", "2g", 0, 0, 0.3265], ["Ba", "2h", "1/3", "2/3", 0.1987], ["Sr", "1e", "2/3", "1/3", 0], ["Al", "2i", "2/3", "1/3", 0.3216], ["Al", "3k", 0.4903, 0.5097, 0.5], ["Sn", "1a", 0, 0, 0]], "relaxed_in": "r²SCAN", "starting_structure": "a calculated one from the Open Quantum Materials Database"}, "ground_state": {"method": "r²SCAN", "program": "our DFT code", "energy_above_hull_meV_per_atom": 0, "magnetic_order": "none"}, "notes_on_the_results": {"notes": ["Within 1.5 eV of the Fermi level the density of states, per eV and atom and averaged over about 0.1 eV, is highest (1.00) at +0.85 eV. Within 1.5 eV of the Fermi level it is lowest (0.14) at +0.40 eV."]}, "run_times": {"this_property": ["Our DFT code, r²SCAN single point with density of states, 2 runs (11 atoms, 196 k-points, 1,014-point k-mesh for the density of states): 29 to 32 s each on 16 vCPUs (AMD EPYC).", "Of these, the runs added for the analysis of the shells (methods run: r²SCAN) used 8.5 vCPU-minutes.", "Of these, the runs added for the analysis of the Fermi level (methods run: r²SCAN) used 7.7 vCPU-minutes.", "A calculation may also rest on runs that weren't added for it."]}}